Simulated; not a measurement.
{"property": "binding energies and charge levels of a defect pair", "host": "In₀.₅Ga₀.₅As, with In and Ga in alternate (001) planes (the real alloy is mostly random)", "formula": "InGaAs2", "space_group": "P-4m2", "defect": "a vacancy of As next to a vacancy of In", "symbol": "v_As–v_In", "method": "The defects' values and the gaps are calculated by DFT, and not measured. The main ones are the hybrid HSE06's, with r²SCAN's beside them where those were obtained. The program is the DFT code (and for some runs version 0.2.0), a plane-wave PAW code, at 420 eV, with one mean-value k-point in each supercell. In every functional the cell is held at r²SCAN's lattice, and the host's sites and the distances between them are r²SCAN's. At each charge r²SCAN relaxed many starts in the small cell (sites, bonds made or broken, spins and random moves), and the best of those in the main cell. HSE06 then relaxed the best few at the charges that might be stable, with further starts where a carrier might settle on one atom. In the main cell the lowest states' energies add r²SCAN's change from that k-point to a 2×2×2 mesh. Charged cells have Kumagai and Oba's correction (Phys. Rev. B 89, 195205), by our own code, with the static permittivity. Band edges are the perfect crystal's in the same functional, a hybrid's from a coarse mesh plus r²SCAN's change to a fine one, and they aren't shifted to the measured gap. As a check of the size, r²SCAN's lowest structures were relaxed again in the large cell. There is no spin–orbit coupling, dispersion term or vibrational energy. Each run's spin is collinear and fixed. Open shells with no net spin were tried only on dangling bonds in a covalent crystal, or where some moments had turned over by themselves. Holes on separate anions were mostly tried only with parallel spins, so their net spin is undecided.", "known_error": "Against 60 measured levels of pairs, most of them in Si and none a deep one in an oxide, this method's HSE06 missed by 0.09 eV on average and by at most 0.42, so close levels or spins may be in the wrong order, and 14 of the 60 came out metastable or at or beyond a band's edge. Against 18 measured binding energies HSE06 missed by 0.21 eV on average and by at most 0.74, nearly always binding too strongly. Other functionals' values weren't checked against measurements. Levels in wide-gap oxides and nitrides are probably less sure, since they move with the share of exact exchange. The large cell moved about 95% of r²SCAN's levels and bindings by 0.09 eV or less, though it tends to move a layered host's further. Searching 61 defects again, with three times the random moves, found a lower state in HSE06 for 5 of them, by 0.2 to 0.5 eV, and at 7 of 183 stable charges.", "definitions": "The two parts are nearest neighbours of their kinds of site, and an interstitial lies beside its partner or on an atom beside it. A binding energy is the separate parts' energy less the pair's, so it's positive where they attract. At a fixed charge the parts share it in the cheapest way that their counted states allow, which may leave a hole (h⁺) or an electron (e⁻) to the crystal. At a given Fermi level each has its own stable charge, and electrons come and go at that level. A neutral defect is the lowest of its neutral state and its charged ones with their carriers given to the crystal, at the band's edge or self-trapped. Each charge has the lowest sites, shape and spin that were found for it, so a level may join states on unlike sites. Levels are thermodynamic. Stable charges, structures and unlabelled values are HSE06's. A level at or just beyond an edge is of a localised state, and may lie inside the real gap, above all where HSE06's is too narrow. Another functional's values are for the same charges, from its own valence band, and may lie outside its own gap. They're left out where no such state was obtained in it, or its lowest isn't counted. A state isn't counted if a carrier has over 30% of its weight spread on the far half of the atoms, so shallow, hydrogen-like levels are missing, and such a donor or acceptor shows as charged across the gap. Nor is one in which the host breaks down at an extreme charge, by joining its anions with more holes than the parts bring or by further atoms leaving their sites, though most that have a milder charge's shape do count, as do most pairs with v_O at +2. Such states weren't searched in full. A state's energy is its cell's less the perfect cell's, with its electrons exchanged at the valence band's top and no reservoir for its atoms. Its nearest atoms are in Å from its middle. An atom's moment is the spin in its share of the cell, which can be a neighbour's dangling bond's. A small v is a vacancy.", "notes_with_values_in_HSE06_unless_they_name_another_method": ["Some of these results are doubtful; see the notes after them."], "band_gap_eV": {"HSE06": 0.63, "r2SCAN": 0.29}, "binding_energies": {"at_fixed_charge": [{"reaction": "v_As(+1) + v_In(0) → v_As–v_In(+1)", "binding_eV": {"HSE06": 1.66}}, {"reaction": "v_As(+1) + v_In(-1) → v_As–v_In(0)", "binding_eV": {"HSE06": 1.63, "r2SCAN": 1.33, "r2SCAN_in_the_large_cell": 1.26}}], "by_fermi_level_in_HSE06": [{"fermi_level": "the valence band's top", "reaction": "v_As(+1) + v_In(0) → v_As–v_In(+1)", "binding_eV": {"HSE06": 1.66}}, {"fermi_level": "mid-gap", "reaction": "v_As(+1) + v_In(-1) → v_As–v_In(0)", "binding_eV": {"HSE06": 1.63}}, {"fermi_level": "the conduction band's bottom", "reaction": "v_As(+1) + v_In(-2) → v_As–v_In(0) + e⁻", "binding_eV": {"HSE06": 1.46}}], "between_neutral_defects_in_HSE06": {"binding_eV": {"HSE06": 2.19}, "with_their_carriers_in_the_crystal": ["v_As(+1)"]}}, "stable_charges_in_HSE06": [1, 0], "charge_transition_levels": [{"transition": "(+1/0)", "above_valence_band_eV": {"HSE06": 0.1, "r2SCAN": -0.01, "r2SCAN_in_the_large_cell": 0.0}, "below_conduction_band_in_HSE06_eV": 0.53}], "parts_alone": {"v_As": {"stable_charges_in_HSE06": [1], "charge_transition_levels": []}, "v_In": {"stable_charges_in_HSE06": [0, -1, -2], "charge_transition_levels": [{"transition": "(0/-1)", "above_valence_band_eV": {"HSE06": 0.07}, "below_conduction_band_in_HSE06_eV": 0.56}, {"transition": "(-1/-2)", "above_valence_band_eV": {"HSE06": 0.46, "r2SCAN": 0.32, "r2SCAN_in_the_large_cell": 0.33}, "below_conduction_band_in_HSE06_eV": 0.17}], "levels_at_or_just_beyond_an_edge_in_HSE06": [{"transition": "(-2/-3)", "above_valence_band_eV": {"HSE06": 0.65, "r2SCAN": 0.5, "r2SCAN_in_the_large_cell": 0.5}, "below_conduction_band_in_HSE06_eV": -0.02}]}}, "states": [{"method": "HSE06, with r²SCAN's change to the finer mesh in its energy", "charge": 2, "stable_for_fermi_levels_eV": null, "net_spin_μB": 0, "structure": "A 4-fold site of As is empty. A 4-fold site of In is empty. The two empty sites are 2.62 Å apart.", "energy_eV": {"HSE06": 10463.523}, "of_which_Kumagai_Oba_correction_eV": 0.055}, {"method": "HSE06, with r²SCAN's change to the finer mesh in its energy", "charge": 1, "stable_for_fermi_levels_eV": [0.0, 0.1], "net_spin_μB": 1, "structure": "A 4-fold site of In is empty. A 4-fold site of As is empty. The two empty sites are 2.62 Å apart. Its largest moments, in μB, are 0.29 on As and 0.27 on As.", "energy_eV": {"HSE06": 10463.269}, "of_which_Kumagai_Oba_correction_eV": -0.051, "nearest_atoms": ["As 0.00 -2.73 0.64", "As -1.71 -1.04 -2.32", "As 1.72 -1.04 -2.32", "Ga -2.59 1.01 2.49", "Ga 2.59 1.01 2.49", "In 0.00 3.48 -1.14"]}, {"method": "HSE06, with r²SCAN's change to the finer mesh in its energy", "charge": 0, "stable_for_fermi_levels_eV": [0.1, 0.63], "net_spin_μB": 0, "structure": "A 4-fold site of In is empty. A 4-fold site of As is empty. The two empty sites are 2.62 Å apart.", "energy_eV": {"HSE06": 10463.37}, "of_which_Kumagai_Oba_correction_eV": 0, "nearest_atoms": ["As 0.00 -2.72 0.63", "As 1.74 -1.04 -2.21", "As -1.74 -1.04 -2.21", "Ga 2.61 1.00 2.47", "Ga -2.61 1.00 2.47", "In 0.00 3.46 -1.15"], "next_state_found": {"method": "HSE06", "higher_by_eV": {"HSE06": 0.82}, "net_spin_μB": 0, "structure": "A 4-fold site of In is empty. A 4-fold site of As is empty. The two empty sites are 2.62 Å apart. Of the host's other atoms, these have drawn together: In–Ga from 4.17 to 3.02 Å."}}, {"method": "HSE06, with r²SCAN's change to the finer mesh in its energy", "charge": -1, "stable_for_fermi_levels_eV": null, "net_spin_μB": 1, "structure": "A 4-fold site of In is empty. A 4-fold site of As is empty. The two empty sites are 2.62 Å apart. Its largest moments, in μB, are 0.46 on In.", "energy_eV": {"HSE06": 10464.316}, "of_which_Kumagai_Oba_correction_eV": 0.207}, {"method": "HSE06, with r²SCAN's change to the finer mesh in its energy", "charge": -2, "stable_for_fermi_levels_eV": null, "net_spin_μB": 0, "structure": "A 4-fold site of In is empty. A 4-fold site of As is empty. The two empty sites are 2.62 Å apart. Of the host's other atoms, these have drawn together: Ga–In from 4.17 to 3.03 Å.", "energy_eV": {"HSE06": 10464.836}, "of_which_Kumagai_Oba_correction_eV": 0.569}], "search": {"charges_tried": [-4, -3, -2, -1, 0, 1, 2, 3, 4], "r2SCAN_relaxations_in_the_small_cell": 391, "r2SCAN_relaxations_in_the_main_cell": 63, "HSE06_relaxations": 13}, "host_crystal": {"lattice": "relaxed in r²SCAN", "primitive_cell_Å": ["4.1527 0.0000 0.0000", "0.0000 4.1527 0.0000", "0.0000 0.0000 5.9236"], "atoms_Å": ["In 0.0000 0.0000 0.0000", "Ga 2.0764 2.0764 2.9618", "As 0.0000 2.0764 1.5987", "As 2.0764 0.0000 4.3249"], "static_permittivity_in_r2SCAN_xx_yy_zz": [13.7, 13.7, 13.3], "supercells": {"small": {"atoms": 64, "nearest_image_Å": 11.7}, "main": {"atoms": 216, "nearest_image_Å": 17.6, "matrix": [[3, -3, 0], [3, 3, 0], [0, 0, 3]], "k_point": [0.23, -0.23, -0.25]}, "large": {"atoms": 408, "nearest_image_Å": 24.2}}}, "notes_on_the_results": {"notes_with_values_in_HSE06_unless_they_name_another_method": ["In r²SCAN, at some Fermi levels, the atoms of v_In are lower as another defect of charge +1, which isn't counted. There: One As lies on a 4-fold site of In, with 3 As at 2.48 to 2.54 Å. A 4-fold site of As is empty, 2.52 Å from the As. Of the host's other atoms, these have drawn together: In–Ga from 4.17 to 3.00 Å."]}, "run_times": ["search of many r²SCAN relaxations, four at a time, in the small cell, 15 runs (62 to 63 atoms): 1,297 to 3,716 s each on 16 vCPUs (AMD EPYC).", "r²SCAN relaxation, in the main cell, 66 runs: 7 to 36 s each on one H100.", "HSE06 band edges, in the primitive cell (4 atoms): 13 s on 32 vCPUs (AMD EPYC).", "r²SCAN band edges, in the primitive cell, 2 runs (4 atoms): 5 to 14 s each on 32 vCPUs (AMD EPYC).", "HSE06 relaxation, in the main cell, 14 runs: 20 to 100 s each on one H100.", "r²SCAN single point, in the main cell on 2×2×2 k-points, 24 runs: 12 to 23 s each on one H100.", "r²SCAN single point, in the main cell, 8 runs: 5 to 9 s each on one H100.", "r²SCAN relaxation, in the large cell, 4 runs: 15 to 35 s each on one H100."]}